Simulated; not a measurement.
{"formula": "Ba2AuAl", "space_group": "R3m", "property": "plasma frequency and Fermi velocity", "method": {"name": "r²SCAN+rVV10", "program": "The DFT code and BoltzTraP2 26.3.1", "known_error": "In our tests on 28 metals, its plasma frequencies missed the measured ones by 13% in the median and were mostly too high, most of all in the magnets Fe and FeSn, at 1.7 and 2.6 times the measured."}, "notes": ["BoltzTraP2 interpolated the bands from 144 irreducible k-points. The sums over the Fermi surface are at 300 K, without spin–orbit coupling. The plasma frequency is Drude's, unscreened. All electrons are taken to have one mean free path λ, which isn't calculated. Correlations that make electrons heavier are left out.", "These are the figures of the magnetic order that is given, and can change much with that order."], "caution": "The crystal's structure or ground state is in some doubt; see the notes after the results.", "structure": {"cell": {"a": 4.592, "c": 26.294}, "sites": [["Ba", "3a", 0, 0, 0], ["Ba", "3a", 0, 0, 0.1687], ["Au", "3a", 0, 0, 0.4176], ["Al", "3a", 0, 0, 0.7513]], "relaxed_in": "r²SCAN+rVV10", "starting_structure": "a calculated one from the Alexandria database"}, "values": {"plasma_frequency_eV": 2.75, "rms_fermi_velocity_1e5_m_per_s": 4.11, "resistivity_times_mean_free_path_1e-16_ohm_m2": 29.2, "lowest_plasma_frequency_eV": 1.95, "highest_plasma_frequency_eV": 3.07, "resistivity_times_mean_free_path_along_best_axis_1e-16_ohm_m2": 24.2, "resistivity_times_mean_free_path_along_worst_axis_1e-16_ohm_m2": 49.9, "spin_polarisation_of_current_percent": -5}, "ground_state": {"method": "r²SCAN+rVV10", "program": "dft", "energy_above_hull_meV_per_atom": 53, "magnetic_order": "ferromagnetic", "kind_of_order_is_decided_in_this_method": false}, "notes_on_the_results": {"notes": ["The plasma frequency is 3.07 eV in the ab plane and 1.95 along c, with a root mean square of 2.75.", "The resistivity times λ is 24.2 × 10⁻¹⁶ Ω m² in the ab plane and 49.9 along c, with a harmonic mean of 29.2.", "The mean plasma frequency is 1.89 eV for the majority spin and 1.99 eV for the minority spin, which add in squares. In these sums the two spins have 0.43 and 0.25 states per eV and atom, with root-mean-square velocities of 3.56 and 4.92 × 10⁵ m/s. With one relaxation time, the current's spin polarisation is 5%, in favour of the minority spin.", "The remaining notes are on the crystal's structure and ground state.", "The magnetic order is undecided, since no order with opposed spins was tried. DFT often gives a metal weak moments that the real one lacks, so this one's may not be real."]}, "run_times": {"this_property": ["r²SCAN+rVV10 single point with band energies, 3 runs (4 atoms, 1,350 k-points, spin-polarised): from 26 s (bands at 58 k-points) to 29 s (bands at 320 k-points) on 16 vCPUs (AMD EPYC), summing to 82 s.", "BoltzTraP2, band interpolation and Boltzmann transport, 2 runs (4 atoms, 7 bands): 7 s (58 irreducible k-points) and 7 s (144 irreducible k-points) on 4 vCPUs (AMD EPYC).", "Together these used 23 vCPU-minutes."]}}